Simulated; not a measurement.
{"formula": "Fe7Pt", "space_group": "Im-3m", "property": "surface energy and work function", "of": {"face": "(2 1 1)", "terminations": ["Fe3Pt, with 4 Fe at 1.19 Å beneath it as cut", "4 Fe, with Fe3Pt at 1.19 Å beneath it as cut"]}, "method": {"name": "r²SCAN on a slab", "program": "dft", "known_error": "In our r²SCAN tests on four faces of Fe and Ni, work functions were 0.25 to 1.0 eV too low, and Fe's mean surface energy matched measurement; other magnets' are untested."}, "notes": ["The slab was started in the crystal's magnetic order, and no other was tried at the face.", "The surface stress is rough: in our test on one face of a metal, it went from 0.8 to 1.9 N/m with the mesh and the thickness.", "The moments are sizes, for each element's outermost atoms, however deep those lie. Each is within a sphere whose radius is about 0.4 of its atom's shortest bond, so a change in that bond at the face changes the value by that alone.", "The cut breaks 57.7 Fe–Fe (2.52 to 2.91 Å) and 19.2 Fe–Pt (2.52 to 2.91 Å) bonds per nm², for the two new faces together.", "The slab's two sides differ, so its energy and stress are their means, and any pair of numbers is in the order of the terminations.", "The slab is bare and stoichiometric. A learned potential (PET-OMat) chose its cut and starting positions, from which r²SCAN relaxed it, with its middle held. A reconstruction may have been missed, and no other thickness was tried.", "The values leave out spin–orbit coupling.", "The remaining notes are on the crystal's structure and ground state.", "r²SCAN puts the magnetic metals Cr, Fe and Co too low in energy beside many of their compounds, so one that has been made can seem unstable, most of all where that element is among its competing phases.", "r²SCAN can give a metal moments that are too large, or that the real one lacks, and can choose the wrong order."], "values": {"mean_surface_energy_J_per_m2": 2.5, "work_function_eV": [4.25, 4.06], "mean_tensile_surface_stress_averaged_over_directions_N_per_m": 1.9, "outer_atoms_move_out_from_slab_middle_A": [{"Fe": {"least": -0.15, "greatest": 0.0}, "Pt": -0.06}, {"Fe": -0.13}], "moment_within_spheres_of_topmost_atoms_μB": [{"Fe": 3.11, "Pt": 0.48}, {"Fe": 3.05, "Pt": 0.5}], "their_moment_within_spheres_in_the_crystal_μB": [{"Fe": 2.9, "Pt": 0.58}, {"Fe": 2.88, "Pt": 0.58}]}, "structure": {"cell": {"a": 5.827}, "sites": [["Fe", "6b", 0, 0.5, 0.5], ["Fe", "8c", 0.25, 0.25, 0.25], ["Pt", "2a", 0, 0, 0]], "relaxed_in": "r²SCAN", "starting_structure": "a calculated one, made by putting other elements into a structure from the Materials Project or the Crystallography Open Database and relaxing it with the learned potential PET-OMat", "slab": {"atoms": 40, "thickness_A": 11.9, "surface_cell": {"a": 5.05, "b": 8.24, "gamma": 90.0}}}, "ground_state": {"method": "r²SCAN", "program": "dft", "energy_above_hull_meV_per_atom": 9, "magnetic_order": "ferromagnetic"}, "notes_on_the_results": {"notes": ["Another cut of this face gives 2.6 J/m².", "The remaining notes are on the crystal's structure and ground state.", "Another structure of this formula, one from our own calculations in space group Cmmm, lies 5 meV per atom below the crystal."]}, "run_times": {"this_property": ["The learned potential PET-OMat, first guess at the structure, which DFT may not use (8 atoms): 10 s on 4 vCPUs (AMD EPYC).", "The learned potential PET-OMat, screening and relaxations of candidate slabs, 3 runs (at most 96 atoms): from 27 s (1 face) to 90 s (7 faces) on 16 vCPUs, summing to 2.6 min.", "r²SCAN relaxation in a fixed cell (24 atoms, 64 k-points, spin-polarised, cell with vacuum, 4 steps): 7.5 min on 4 vCPUs (Intel Xeon Platinum 8488C).", "r²SCAN relaxation in a fixed cell, 3 runs (spin-polarised, cell with vacuum, 5 steps): from 65 s (32 atoms, 49 k-points) to 3.8 min (40 atoms, 40 k-points) on 16 vCPUs, summing to 7.8 min.", "r²SCAN single point, 2 runs (spin-polarised, cell with vacuum): 5 s (24 atoms, 121 k-points) and 9 s (40 atoms, 77 k-points) on one H100 GPU.", "r²SCAN single point, 3 runs (8 atoms, spin-polarised): from 93 s (2,156 k-points) to 2.7 min (1,936 k-points) on 4 vCPUs, summing to 6.1 min.", "r²SCAN single point, 2 runs (spin-polarised, cell with vacuum): 96 s (32 atoms, 100 k-points) and 5.5 min (40 atoms, 77 k-points) on 16 vCPUs (Intel Xeon).", "Together these used 5.6 vCPU-hours and 14 s of an H100.", "These runs were for 4 cuts of its faces together."]}}